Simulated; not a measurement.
{"material": "amorphous SiO₂/largely crystalline HfO₂ with an oxide layer of 50% Sm and 50% Ti", "family": "dipole layers between amorphous silica and largely crystalline hafnia", "design": {"dopant": "Ti", "codopant": "Sm", "share": 50}, "added_cations_1e14_per_cm2": {"Sm": 3.63, "Ti": 3.63}, "method": "Learned potentials made this structure. NEP89 quenched the two films, and PET-MAD relaxed them, and then, with every mass set to 25 u, melted the middle of the stack at 5000 K, held it at 3200 K for 4.5 ps, cooled it to 1400 K in 9 ps and then to 100 K, and relaxed it. r²SCAN in our DFT code at 500 eV (PAW, Γ point, dipole correction) then relaxed it for up to 12 steps, towards 0.12 eV/Å. Atoms tagged 0 stayed where the potentials put them, and those tagged 2 moved as one body. The undoped stacks' and crystalline oxides' values were calculated beforehand in our DFT code, with the same PAW files. A threshold shift is the vacuum step of a blank, which is the same stack with a layer of HfO₂, less this stack's. The learned potential is poor for open 4f shells, so it melted Y in place of Sm, and only the DFT relaxation tells the two apart. There Sm is trivalent, with its 4f electrons held in the core, so their levels are left out of the gap.", "check_against_measurements": "This method missed its check: for six elements, differences between mean shifts were 0.32 V off, where 0.25 was allowed and predicting no change gives 0.44. That supports a large change's direction, and not its size. The other quantities are unchecked. No measured shift was compared for Sm. Measured with Ti alone, in other stacks: about +0.25 V for 1 nm of its oxide (Maeng et al., Applied Physics Letters 96, 082905, 2010).", "limits": "There is no silicon channel, gate metal or fixed charge, and the layer was put at the interface by hand. The potentials have no explicit long-range electrostatics. PET-MAD's energies favour large dipoles more than r²SCAN's do, so it probably exaggerates differences between layers. The slab's free faces can set its gap. The melt's height is fixed by an assumed volume for each oxide, which the added thickness mostly repeats.", "note": "This is one small glass. Its step scatters from glass to glass by 0.6 to 1.2 V, depending on the layer, so only the mean of many is a prediction. A state's shares are as our DFT code divides it among the atoms, and another division would give other shares.", "caution": "Some of these results are doubtful; see the notes after them.", "zero_of_the_shifts": "The blank only adds HfO₂ to HfO₂, which should shift nothing, yet its vacuum step lies 0.26 ± 0.05 V from that of the stack with no layer, for an unknown cause. So the zero of these shifts is unsure by about that much, and those from the blank were mostly more negative than the measured ones. This layer's mean shift is negative from the blank and positive from the stack with no layer, so the calculation doesn't show which way it moves a threshold.", "threshold_shift_of_all_cells_V": {"mean": -0.202, "standard_error": 0.065, "cells": 126, "mean_from_the_stack_with_no_layer": 0.062}, "r2SCAN": {"vacuum_step_hafnia_less_silica_eV": -1.744, "slab_gap_eV": 3.187, "highest_filled_state_shares": {"O": 0.95, "Si": 0.01, "Hf": 0.02, "Ti": 0.01, "Sm": 0.01}, "lowest_empty_state_shares": {"O": 0.18, "Si": 0.01, "Hf": 0.01, "Ti": 0.8, "Sm": 0.0}, "threshold_shift_V": -0.081, "largest_force_left_eV_per_angstrom": 0.069, "dopants": {"Sm": {"effective_coordination_number": 5.61, "oxygen_bond_angstrom": 2.344, "share_of_its_oxygens_on_Si": 0.18, "share_of_its_oxygens_on_Hf": 0.82}, "Ti": {"effective_coordination_number": 3.9, "oxygen_bond_angstrom": 1.844, "share_of_its_oxygens_on_Si": 0.27, "share_of_its_oxygens_on_Hf": 0.67}}, "Si_O_Si_bridges": 45, "oxygens_on_one_Si": 7, "O_O_bonds": 0}, "structure_from_the_learned_potentials": {"cell_angstrom": [10.5, 10.5, 29.0], "elements": "O Si O O O O O O Si Si O O O Si O O O Si O O Si O O O Si Si O Si Si Si Si O O O O O O Si Si O Si O Si O O O O O Si Si O O O Si O O O Si O O Si O Si O O Si Si O O O O O Hf O O O Hf O O O O O O O O O Hf O Hf O O O O O O O Hf O O O O O Hf O Hf O O O Hf O Hf Hf Hf O O O Hf O Hf Hf O O O Hf Hf O Hf O Hf O O Hf O O O Hf O Hf Hf Hf O Hf O O Ti Sm O Ti O Sm Sm Sm O O O O O O O Ti Ti O O O O O", "tags": "1100001100011111010100011011000110001000100101011100010010010101011010002121112222112222121221221112211112122222121211112112212221221111121221111111111111111111111111", "positions_angstrom": [[1.498, 2.944, 12.687], [0.775, 1.116, 9.346], [7.84, 9.416, 5.726], [8.157, 5.403, 7.516], [1.144, 0.239, 5.973], [3.814, 4.537, 5.714], [7.13, 8.723, 10.199], [4.912, 10.144, 10.457], [5.002, 1.686, 6.249], [2.759, 5.348, 6.676], [5.724, 2.92, 5.503], [5.173, 2.902, 14.783], [1.094, 8.019, 12.742], [4.39, 0.422, 11.831], [8.94, 4.36, 12.509], [8.745, 1.086, 18.218], [7.448, 3.324, 9.024], [9.514, 5.355, 11.397], [1.737, 1.59, 8.095], [0.896, 0.614, 12.958], [8.158, 5.497, 5.888], [0.932, 2.723, 5.775], [3.029, 6.828, 6.095], [9.262, 4.954, 9.872], [8.406, 8.261, 11.072], [9.995, 9.21, 8.779], [6.948, 0.912, 9.665], [1.858, 4.463, 12.194], [6.322, 9.556, 6.292], [4.019, 7.942, 6.711], [8.679, 4.283, 8.566], [5.196, 5.509, 10.097], [8.638, 6.74, 11.563], [1.177, 5.092, 6.575], [6.14, 9.698, 7.91], [0.122, 8.522, 5.73], [2.237, 5.234, 13.562], [4.744, 5.787, 8.573], [5.435, 4.437, 5.957], [9.903, 0.354, 8.828], [8.608, 3.804, 13.99], [5.652, 0.36, 5.632], [0.051, 3.935, 6.353], [5.52, 4.007, 12.39], [9.838, 3.474, 7.748], [5.103, 2.899, 10.093], [8.956, 8.503, 7.766], [1.327, 0.114, 10.544], [1.549, 1.494, 11.647], [6.241, 2.277, 9.128], [4.578, 7.365, 8.147], [5.369, 8.294, 5.879], [9.338, 4.465, 5.399], [5.881, 2.709, 13.337], [8.583, 6.984, 5.488], [2.973, 9.179, 6.62], [0.692, 2.348, 10.433], [1.333, 9.26, 6.577], [5.412, 1.902, 7.794], [3.138, 4.406, 11.208], [9.041, 8.372, 6.144], [5.578, 1.34, 12.519], [1.845, 1.586, 6.476], [8.531, 9.188, 12.422], [5.596, 4.886, 7.52], [4.723, 4.192, 10.986], [6.246, 9.95, 9.535], [3.397, 1.702, 6.066], [9.789, 8.629, 10.276], [3.217, 5.222, 8.259], [0.969, 8.95, 8.134], [6.674, 5.241, 5.259], [6.49, 7.823, 23.315], [4.041, 9.548, 20.061], [10.447, 6.084, 23.688], [6.794, 6.03, 20.111], [6.537, 9.226, 16.9], [6.052, 9.524, 14.709], [2.389, 9.58, 23.736], [5.194, 9.572, 23.685], [2.707, 4.325, 21.912], [10.488, 4.336, 21.725], [0.907, 2.327, 19.245], [9.037, 3.011, 20.064], [2.389, 6.075, 23.729], [7.963, 0.826, 21.924], [6.489, 0.824, 23.312], [7.635, 9.577, 23.741], [5.045, 5.558, 17.752], [10.494, 0.827, 21.728], [2.051, 4.665, 19.034], [10.439, 2.588, 23.679], [2.713, 0.825, 21.92], [10.013, 9.247, 14.416], [5.244, 7.817, 21.726], [7.966, 7.83, 21.93], [1.618, 5.517, 17.082], [9.553, 6.064, 20.068], [9.773, 2.951, 14.72], [5.236, 4.322, 21.719], [2.383, 2.58, 23.73], [7.047, 4.576, 17.876], [5.121, 0.822, 19.518], [9.241, 9.508, 20.163], [2.739, 2.787, 18.491], [10.496, 7.841, 21.736], [6.406, 7.213, 17.622], [7.96, 4.331, 21.918], [3.827, 6.074, 22.202], [7.63, 2.577, 23.73], [9.078, 6.08, 22.214], [1.239, 4.329, 23.308], [3.873, 9.525, 14.877], [5.242, 0.819, 21.724], [0.751, 9.824, 18.557], [5.192, 6.068, 23.68], [5.929, 7.733, 19.761], [10.15, 4.912, 17.731], [10.25, 7.885, 19.377], [0.027, 9.514, 16.444], [5.188, 2.575, 23.677], [1.953, 9.262, 16.075], [3.911, 9.856, 12.915], [1.245, 7.83, 23.318], [1.24, 0.829, 23.313], [6.396, 2.316, 19.696], [3.829, 9.576, 22.207], [7.635, 6.073, 23.739], [9.073, 2.58, 22.205], [8.248, 10.112, 15.925], [10.445, 9.588, 23.699], [3.824, 2.576, 22.2], [3.795, 2.391, 20.14], [4.323, 6.701, 19.267], [6.401, 9.616, 18.907], [0.129, 4.304, 19.574], [3.513, 6.063, 16.712], [6.485, 4.324, 23.307], [10.098, 0.76, 19.472], [9.082, 9.58, 22.219], [2.714, 7.828, 21.923], [7.228, 4.03, 19.789], [1.417, 7.229, 18.469], [3.722, 1.013, 17.985], [4.692, 1.99, 16.311], [8.419, 6.065, 16.768], [7.751, 7.672, 15.283], [1.826, 6.924, 14.104], [7.466, 2.625, 13.745], [8.436, 1.785, 16.288], [1.334, 2.165, 14.912], [2.871, 8.907, 18.171], [8.074, 4.854, 15.056], [3.368, 7.644, 14.417], [9.339, 8.062, 17.612], [3.414, 1.031, 15.312], [0.084, 0.946, 16.219], [3.189, 1.476, 11.561], [1.94, 3.501, 16.597], [0.071, 9.443, 12.726], [7.847, 9.109, 14.363], [6.152, 1.037, 16.766], [0.63, 5.34, 11.56], [0.763, 6.565, 15.576], [4.574, 9.073, 16.788], [4.504, 3.542, 17.538]]}, "structure_after_r2SCAN": {"cell_angstrom": [10.5, 10.5, 29.0], "elements": "O Si O O O O O O Si Si O O O Si O O O Si O O Si O O O Si Si O Si Si Si Si O O O O O O Si Si O Si O Si O O O O O Si Si O O O Si O O O Si O O Si O Si O O Si Si O O O O O Hf O O O Hf O O O O O O O O O Hf O Hf O O O O O O O Hf O O O O O Hf O Hf O O O Hf O Hf Hf Hf O O O Hf O Hf Hf O O O Hf Hf O Hf O Hf O O Hf O O O Hf O Hf Hf Hf O Hf O O Ti Sm O Ti O Sm Sm Sm O O O O O O O Ti Ti O O O O O", "tags": "1100001100011111010100011011000110001000100101011100010010010101011010002121112222112222121221221112211112122222121211112112212221221111121221111111111111111111111111", "positions_angstrom": [[1.512, 3.096, 12.571], [0.756, 1.137, 9.336], [7.84, 9.416, 5.726], [8.157, 5.403, 7.516], [1.144, 0.239, 5.973], [3.814, 4.537, 5.714], [7.136, 8.759, 10.201], [4.892, 10.188, 10.423], [5.002, 1.686, 6.249], [2.759, 5.348, 6.676], [5.724, 2.92, 5.503], [5.338, 2.96, 14.758], [1.132, 8.167, 12.733], [4.364, 0.504, 11.77], [9.026, 4.369, 12.364], [8.786, 1.121, 18.195], [7.448, 3.324, 9.024], [9.56, 5.448, 11.323], [1.737, 1.59, 8.095], [0.94, 0.783, 12.941], [8.158, 5.497, 5.888], [0.932, 2.723, 5.775], [3.029, 6.828, 6.095], [9.28, 5.044, 9.81], [8.424, 8.314, 11.065], [9.995, 9.21, 8.779], [6.949, 0.929, 9.667], [1.892, 4.616, 12.123], [6.322, 9.556, 6.292], [4.019, 7.942, 6.711], [8.679, 4.283, 8.566], [5.255, 5.547, 10.078], [8.65, 6.799, 11.566], [1.177, 5.092, 6.575], [6.14, 9.698, 7.91], [0.122, 8.522, 5.73], [2.252, 5.353, 13.514], [4.744, 5.787, 8.573], [5.435, 4.437, 5.957], [9.903, 0.354, 8.828], [8.623, 3.883, 13.84], [5.652, 0.36, 5.632], [0.051, 3.935, 6.353], [5.551, 4.057, 12.364], [9.838, 3.474, 7.748], [5.104, 2.941, 10.071], [8.956, 8.503, 7.766], [1.285, 0.167, 10.578], [1.549, 1.624, 11.603], [6.236, 2.288, 9.123], [4.578, 7.365, 8.147], [5.369, 8.294, 5.879], [9.338, 4.465, 5.399], [5.948, 2.75, 13.272], [8.583, 6.984, 5.488], [2.973, 9.179, 6.62], [0.668, 2.405, 10.368], [1.333, 9.26, 6.577], [5.412, 1.902, 7.794], [3.184, 4.525, 11.165], [9.041, 8.372, 6.144], [5.563, 1.398, 12.467], [1.845, 1.586, 6.476], [8.589, 9.307, 12.354], [5.596, 4.886, 7.52], [4.76, 4.245, 10.962], [6.24, 9.973, 9.527], [3.397, 1.702, 6.066], [9.814, 8.626, 10.264], [3.217, 5.222, 8.259], [0.969, 8.95, 8.134], [6.674, 5.241, 5.259], [6.584, 7.936, 23.253], [4.248, 9.655, 20.014], [10.541, 6.197, 23.627], [6.291, 5.964, 19.733], [6.629, 9.341, 16.769], [6.1, 9.755, 14.599], [2.483, 9.694, 23.674], [5.288, 9.685, 23.623], [2.801, 4.438, 21.85], [10.582, 4.449, 21.664], [0.998, 2.448, 19.185], [9.138, 3.089, 20.012], [2.483, 6.188, 23.668], [8.057, 0.939, 21.862], [6.583, 0.936, 23.25], [7.729, 9.69, 23.68], [5.205, 5.714, 17.759], [10.588, 0.94, 21.667], [2.128, 4.803, 19.049], [10.533, 2.701, 23.618], [2.807, 0.938, 21.859], [10.047, 9.491, 14.335], [5.338, 7.93, 21.665], [8.06, 7.943, 21.869], [1.736, 5.662, 17.072], [9.452, 6.163, 19.976], [9.799, 3.163, 14.68], [5.33, 4.435, 21.657], [2.477, 2.692, 23.669], [7.282, 4.569, 17.725], [5.238, 0.976, 19.409], [9.302, 9.631, 20.119], [2.833, 2.945, 18.474], [10.59, 7.954, 21.674], [6.513, 7.345, 17.493], [8.054, 4.444, 21.857], [3.921, 6.187, 22.14], [7.724, 2.69, 23.668], [9.172, 6.193, 22.153], [1.333, 4.442, 23.247], [3.879, 9.66, 14.818], [5.336, 0.932, 21.662], [0.768, 9.938, 18.488], [5.286, 6.181, 23.619], [5.821, 7.997, 19.642], [10.251, 4.962, 17.667], [10.224, 8.016, 19.267], [0.016, 9.764, 16.368], [5.282, 2.688, 23.616], [1.945, 9.431, 15.943], [3.836, 9.965, 12.856], [1.339, 7.943, 23.257], [1.334, 0.942, 23.252], [6.513, 2.462, 19.628], [3.923, 9.689, 22.146], [7.729, 6.186, 23.678], [9.167, 2.694, 22.144], [8.287, 10.359, 15.839], [10.539, 9.701, 23.638], [3.918, 2.689, 22.139], [3.918, 2.51, 20.092], [4.225, 7.159, 18.981], [6.484, 9.749, 18.788], [0.195, 4.4, 19.51], [3.619, 6.146, 16.71], [6.579, 4.437, 23.245], [10.163, 0.893, 19.425], [9.176, 9.693, 22.158], [2.808, 7.941, 21.862], [7.308, 4.173, 19.684], [1.377, 7.309, 18.415], [3.764, 1.147, 17.955], [4.758, 2.125, 16.297], [8.565, 6.178, 16.551], [7.796, 7.925, 15.172], [1.857, 7.055, 14.079], [7.551, 2.645, 13.581], [8.397, 2.117, 16.342], [1.422, 2.366, 14.86], [2.921, 9.013, 18.096], [7.99, 4.98, 14.804], [3.405, 7.743, 14.414], [9.354, 8.264, 17.507], [3.501, 1.167, 15.291], [0.123, 1.184, 16.233], [3.185, 1.575, 11.465], [2.09, 3.655, 16.606], [0.144, 9.609, 12.64], [7.889, 9.38, 14.258], [6.182, 1.172, 16.84], [0.675, 5.5, 11.478], [0.797, 6.641, 15.553], [4.661, 9.213, 16.67], [4.637, 3.68, 17.53]]}, "notes_on_the_results": {"known_limit": "Where our DFT code holds a lanthanide's 4f shell in the core, it uses pslibrary's PAW files with an added f projector. That projector was set by agreement with VASP, so a repeat in VASP isn't wholly independent. "}, "run_times": ["melt and quench of 2 cells with the learned potential PET-MAD, 64 runs (166 atoms): 2,433 to 7,972 s each on 4 vCPUs (AMD EPYC, Intel Xeon).", "r²SCAN relaxation in our DFT code, 128 runs (166 atoms): 126 to 1,040 s each on 16 vCPUs (AMD EPYC, Intel Xeon).", "HSE06 single point in our DFT code, 4 runs (166 atoms): 474 to 921 s each on 16 vCPUs (AMD EPYC)."]}